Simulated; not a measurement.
{"series": "Capture at the levels of v_Ge–Li_i in germanium", "what_changes": "the charge", "about": "These values are gathered from the members' own records, and the series may have further members that aren't given here. A pair of members is compared in the methods that have both. The methods disagree on it if two put it in opposite orders, each by more than any stated margin, and it's otherwise too close to tell if one is within that margin. Signs are counted likewise. A percentage is null where the mean size is within the margin. Agreement between methods doesn't show that they're right.", "quantities": [{"quantity": "the level above the valence band, in eV", "methods_and_checks": ["DFT, in supercells of 120 to 224 sites, with the screened hybrid HSE06, r²SCAN with 1/ε∞ of exact exchange (DD-r²SCAN), the middle-range hybrid HISS and plain r²SCAN. Each has its own band edges and its own curves, along the line between the two charges' minima. A small v is a vacancy. HSE06's levels passed their lab check, missing 55 measured ones, mostly in Si, Ge and GaN, by 0.13 eV on average (10% of the gap), while HISS's and r²SCAN's failed it. HSE06's differences within a host missed by 0.14 eV, nearly their own mean size, its only three in oxides were about 0.4 eV too shallow, and no gate oxide or silicon nitride was checked."], "members": [{"member": "(-1/-2)", "note": "Its own record has further notes.", "HSE06": 0.28}, {"member": "(-2/-3)", "DD-r²SCAN": 0.47, "HISS": 0.69, "r²SCAN": 0.38}]}, {"quantity": "the mean of the two charges' relaxation energies, in eV", "methods_and_checks": ["DFT, in supercells of 120 to 224 sites, with the screened hybrid HSE06, r²SCAN with 1/ε∞ of exact exchange (DD-r²SCAN), the middle-range hybrid HISS and plain r²SCAN. Each has its own band edges and its own curves, along the line between the two charges' minima. A small v is a vacancy. These missed their lab check: 20 in HSE06, mostly in GaN, were too large by 0.17 eV on average (53% of their mean), as an offset and not a factor, though changes within a host were good to 28%."], "members": [{"member": "(-1/-2)", "note": "Its own record has further notes."}, {"member": "(-2/-3)", "note": "HSE06's, DD-r²SCAN's and HISS's rest on an extended curve."}]}, {"quantity": "the classical barrier to capturing an electron, in eV, where the level is in the gap and the curves give one under 2.5", "methods_and_checks": ["DFT, in supercells of 120 to 224 sites, with the screened hybrid HSE06, r²SCAN with 1/ε∞ of exact exchange (DD-r²SCAN), the middle-range hybrid HISS and plain r²SCAN. Each has its own band edges and its own curves, along the line between the two charges' minima. A small v is a vacancy. These missed their lab check: half of 16 in HSE06 were 0.12 to 2.3 eV where the measured activation energy is under 0.09, so a high one doesn't show that the real capture is slow."], "members": [{"member": "(-1/-2)", "note": "Its own record has further notes. HSE06's rests on an extended curve."}, {"member": "(-2/-3)", "note": "HSE06's, DD-r²SCAN's and HISS's rest on an extended curve.", "HSE06": 0.0, "DD-r²SCAN": 0.0, "HISS": 0.01, "r²SCAN": 0.0}]}, {"quantity": "the classical barrier to capturing a hole, in eV, where the level is in the gap and the curves give one under 2.5", "methods_and_checks": ["DFT, in supercells of 120 to 224 sites, with the screened hybrid HSE06, r²SCAN with 1/ε∞ of exact exchange (DD-r²SCAN), the middle-range hybrid HISS and plain r²SCAN. Each has its own band edges and its own curves, along the line between the two charges' minima. A small v is a vacancy. These missed their lab check: half of 16 in HSE06 were 0.12 to 2.3 eV where the measured activation energy is under 0.09, so a high one doesn't show that the real capture is slow."], "members": [{"member": "(-1/-2)", "note": "Its own record has further notes. HSE06's rests on an extended curve."}, {"member": "(-2/-3)", "note": "HSE06's is 0.7 to 1.1, by where the extension begins. HISS's and r²SCAN's rest on an extended curve."}]}]}